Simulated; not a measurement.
{"property": "adsorption energy beyond DFT", "adsorbate": "MoO2Cl2", "adsorbate_name": "dichlorodioxomolybdenum", "adsorbate_formula": "Cl2MoO2", "surface": "bare TiN(100)", "series": ["Adsorption of compounds of Mo on bare TiN(100), changing the ligands", "Adsorption of MoO2Cl2 on the bare (100) faces of cubic nitrides and carbides, changing the compound", "Adsorption of MoO2Cl2 on the metals, nitrides and oxides that meet in selective deposition, changing the surface"], "definition": "The energy of the slab with one adsorbate, less those of the relaxed clean slab and the free adsorbate, so that a negative one means binding. It has no zero-point, thermal or spin–orbit term.", "slab": "The slab was cut from the bulk crystal, with 4 atomic layers. The lowest 2 are held at the bulk's places. Its cell has 52 Ti and 52 N, and one adsorbate on one side, which is 0.86 per nm².", "structures": "A value beyond DFT is from single points on r²SCAN+rVV10's lattice and structures, and not at its own minimum. The structure with the adsorbate is the lowest found in which it stays whole, from poses that learned potentials proposed. 2 of its O are each bonded to 1 Ti of the surface; its Mo is bonded to 1 N of the surface; 2 of its Cl are each bonded to 1 Ti of the surface.", "methods": {"RPA": "Exact exchange and the RPA's correlation on PBEsol's orbitals, with PAW, cutoffs of 570 eV for the orbitals and 200 eV for the response, and the DFT code's own corrections for that cutoff and for the mesh. It takes the whole slab, without spin, in a cell 22 Å high, with a shifted 2×2 mesh, and the free adsorbate in a box. The slab has Fermi–Dirac smearing of 0.1 eV.", "the functionals": "Plane-wave PAW DFT, with a dipole correction and Gaussian smearing of 0.2 eV, extrapolated to none. r²SCAN+rVV10 relaxed the slabs at a cutoff of 570 eV with a shifted 2×2 mesh, and their energies are single points with a Γ-centred 3×3 mesh. rev-vdW-DF2 and vdW-DF2 each relaxed the lowest structure and its references again, with no search of its own (so a looser form may be lower in it) and with the slab scaled to its own lattice, at 510 eV (570 for vdW-DF2). The free adsorbate is in a box, at Γ with 0.01 eV of smearing. The DFT code's cutoffs are the middle of a smooth edge, and its single points have its search for lower electronic states. The slab's runs have no spin, and that with the adsorbate was tested for a magnetic state."}, "known_errors": {"beyond DFT": "This sort of face and adsorbate is unchecked against measurements. In tests of convergence alone, a finer mesh or a higher response cutoff moved the RPA by 0.01 eV (1%) on average.", "the functionals": "Against 5 measured energies of small molecules on RuO₂, IrO₂ and TiN, r²SCAN+rVV10 failed our check. It missed them by 0.47 eV on average (41% of their mean), mostly binding too strongly. The other methods' errors in the energies were 31% in rev-vdW-DF2, 17% in vdW-DF2 and 36% in RPBE. None of those adsorbates had Cl or Mo. Against the RPA on its own structures, on Cu, Ru, Mo and TiN, r²SCAN+rVV10 bound molecules more strongly by 0.42 eV on average (44%, in 38 cases), and atoms and radicals by 0.45 eV (12%, in 17). rev-vdW-DF2 did so by 21% and 13%. In 70 random cases, two searches that were at least as thorough as this one differed by over 0.05 eV in five (by up to 1.2 eV, or about 50%), and in a sixth only one of them found a minimum with the molecule whole. So a lower structure is missed in a few per cent or more. In 25 cases, 1.3 to 2 times the area moved the energy by 0.02 eV on average (1%), and 0.19 at most. On ten metallic faces two more held layers moved CO's and O's energies by 0.06 eV on average (2%), and by 0.13 at most. "}, "adsorption_energy_eV": {"RPA": -4.35, "r²SCAN+rVV10": -4.87, "rev-vdW-DF2": -4.16, "vdW-DF2": -3.79}, "agreement": "All the methods agree on the sign.", "structure": {"about": "In Å, from the slab's nearest atom, with z along the outward normal.", "cell_ang": [[10.77, 0.0, 0.0], [0.0, 10.77, 0.0], [0.0, 0.0, 27.0]], "adsorbate": ["Mo 0.16 -1.94 1.82", "O -0.04 -0.09 1.91", "O -1.62 -2.46 1.91", "Cl 2.62 -1.59 2.35", "Cl 0.79 -4.34 2.36"], "nearest_atoms_of_the_slab": ["Ti 0.00 0.00 0.00", "Ti -1.69 -2.53 0.00", "N 0.44 -2.12 -0.17", "Ti 2.54 -1.68 -0.10", "Ti 0.84 -4.23 -0.10", "N -2.10 -0.43 -0.22", "N -0.42 2.06 -0.17", "N -3.75 -2.94 -0.17", "N -1.26 -4.61 -0.20", "N 2.09 0.40 -0.20", "N 4.58 -1.27 -0.19", "N 1.25 -6.27 -0.19", "N 2.92 -3.78 -0.17", "Ti -2.49 1.63 -0.29", "Ti -4.14 -0.86 -0.29", "Ti 1.66 2.45 -0.29", "Ti -3.32 -5.01 -0.29", "Ti -0.84 -6.67 -0.29", "Ti 4.16 0.81 -0.29"]}, "run_times": ["the RPA on PBEsol's orbitals, in the DFT code (109 atoms): 220 s on one H200.", "the RPA on PBEsol's orbitals, in the DFT code (104 atoms): 227 s on one H100.", "the RPA on PBEsol's orbitals, for the free adsorbate, in the DFT code (5 atoms): 26 s on one H200."]}